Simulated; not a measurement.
{"formula": "NaTlBa2Br6", "space_group": "R3", "property": "electric field gradients and quadrupole couplings", "method": {"name": "r²SCAN+rVV10", "program": "dft", "known_error": "In our tests on 74 crystals, 83 quadrupole couplings of various elements lay typically 10% from the measured ones, and within 25% four times in five, though small ones can be far off."}, "notes": ["The gradients are for atoms at rest. Vzz is the tensor's principal value of largest size. A coupling is the size of eQVzz/h, for the isotope's tabulated quadrupole moment Q (Stone, IAEA, INDC(NDS)-0833, 2021). A site's number counts its element's sites in the structure's order.", "Spin–orbit coupling is left out, which can move the gradients at and beside Tl. In our tests it moved some heavy elements' by next to nothing, and Bi's in Bi₂Se₃ by over half.", "We haven't compared a gradient at Tl with measurement, so the known error doesn't cover it.", "The remaining notes are on the crystal's structure and ground state.", "Without spin–orbit coupling, the gap in r²SCAN+rVV10 of a halide of Tl or Pb is typically about 10% too narrow.", "With spin–orbit coupling a gap in r²SCAN+rVV10 is usually too narrow, so it needn't be nearer the real one than the gap without."], "structure": {"cell": {"a": 8.055, "c": 20.621}, "sites": [["Na", "3a", 0, 0, 0], ["Tl", "3a", 0, 0, 0.4918], ["Ba", "3a", 0, 0, 0.207], ["Ba", "3a", 0, 0, 0.6995], ["Br", "9b", 0.0071, 0.3712, 0.2657], ["Br", "9b", 0.0516, 0.6688, 0.7619]], "relaxed_in": "r²SCAN+rVV10", "starting_structure": "a calculated one from the Alexandria database"}, "values": {"sites": {"Na": {"Vzz_1e21_V_per_m2": 0.092, "asymmetry": 0.0, "isotope": "23Na", "quadrupole_coupling_size_MHz": 0.231, "highest_NQR_line_MHz": 0.116}, "Tl": {"Vzz_1e21_V_per_m2": 3.9, "asymmetry": 0.0}, "Ba1": {"Vzz_1e21_V_per_m2": 2.75, "asymmetry": 0.0, "isotope": "137Ba", "quadrupole_coupling_size_MHz": 15.7, "highest_NQR_line_MHz": 7.83}, "Ba2": {"Vzz_1e21_V_per_m2": 4.36, "asymmetry": 0.0, "isotope": "137Ba", "quadrupole_coupling_size_MHz": 24.9, "highest_NQR_line_MHz": 12.4}, "Br1": {"Vzz_1e21_V_per_m2": -3.6, "asymmetry": 0.28, "Vzz_axis": "at 85° to its shortest bond (to Na)", "isotope": "79Br", "quadrupole_coupling_size_MHz": 26.8, "highest_NQR_line_MHz": 13.6}, "Br2": {"Vzz_1e21_V_per_m2": -3.77, "asymmetry": 0.35, "Vzz_axis": "at 50° to its shortest bond (to Na)", "isotope": "79Br", "quadrupole_coupling_size_MHz": 28.1, "highest_NQR_line_MHz": 14.3}}}, "ground_state": {"method": "r²SCAN+rVV10", "program": "dft", "energy_above_hull_meV_per_atom": 103, "magnetic_order": "none"}, "notes_on_the_results": {"notes": ["By Löwdin's projections, Br1's p orbital along the axis of Vzz holds 1.87 electrons, and the two across it 1.82 each on average; Br2's p orbital along the axis of Vzz holds 1.88 electrons, and the two across it 1.81 each on average. These counts move charge from anions to cations, so they compare only between sites with like neighbours, and to about 0.03 electron. In our tests an imbalance of under 0.2 electron followed the gradient poorly."]}, "run_times": {"this_property": ["r²SCAN+rVV10 single point with electric field gradients (10 atoms, 100 k-points): 44 s on 4 vCPUs (Intel Xeon).", "r²SCAN+rVV10 single point (10 atoms, 100 k-points): 36 s on 4 vCPUs (Intel Xeon).", "Together these used 5.3 vCPU-minutes."]}}